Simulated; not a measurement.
{"formula": "CaVO3", "space_group": "R-3c", "property": "surface energy and work function", "of": {"face": "(0 1 -1 8)", "termination": "O, with CaVO at 0.67 Å beneath it as cut"}, "method": {"name": "r²SCAN on a slab", "program": "dft", "known_error": "In our r²SCAN tests on four faces of Fe and Ni, work functions were 0.25 to 1.0 eV too low, and Fe's mean surface energy matched measurement; other magnets' are untested."}, "notes": ["The slab was started in the crystal's magnetic order, and no other was tried at the face.", "The surface stress is rough: in our test on one face of a metal, it went from 0.8 to 1.9 N/m with the mesh and the thickness.", "The moments are sizes, for each element's outermost atoms, however deep those lie. Each is within a sphere whose radius is about 0.4 of its atom's shortest bond, so a change in that bond at the face changes the value by that alone.", "The cut parts a slightly buckled plane of atoms, and a face that ends in the whole plane can have very different values.", "The slab's atoms weren't shaken in DFT, so any distortion that orders the orbitals at the face may have been missed. In our tests with a U on six faces whose ions have a choice of orbitals, shaking lowered two surface energies, by 12 and 23%.", "The slab is bare and stoichiometric. A learned potential (PET-OMat) chose its cut and starting positions, from which r²SCAN relaxed it, with its middle held. A reconstruction may have been missed, and no other thickness was tried.", "The remaining notes are on the crystal's structure and ground state.", "Without a U, r²SCAN can turn an insulating oxide or halide with moments into a metal.", "r²SCAN can give a metal moments that are too large, or that the real one lacks, and can choose the wrong order."], "caution": "Some of these results are doubtful; see the notes after them.", "structure": {"cell": {"a": 5.344, "c": 12.956}, "sites": [["Ca", "6a", 0, 0, 0.25], ["V", "6b", 0, 0, 0], ["O", "18e", 0.4416, 0, 0.25]], "relaxed_in": "r²SCAN", "starting_structure": "a calculated one from the Open Quantum Materials Database", "slab": {"atoms": 70, "thickness_A": 10.7, "surface_cell": {"a": 5.34, "b": 13.08, "gamma": 90.0}}}, "values": {"surface_energy_J_per_m2": 1.0, "work_function_eV": 4.37, "tensile_surface_stress_averaged_over_directions_N_per_m": -0.2, "outer_atoms_move_out_from_slab_middle_A": {"O": 0.47}, "moment_within_spheres_of_topmost_atoms_μB": {"V": 0.33}, "their_moment_within_spheres_in_the_crystal_μB": {"V": 0.82}}, "ground_state": {"method": "r²SCAN", "program": "dft", "energy_above_hull_meV_per_atom": 8, "magnetic_order": "ferromagnetic", "kind_of_order_is_decided_in_this_method": false}, "notes_on_the_results": {"notes": ["Relaxing moves O atoms by up to 1.2 Å, so the values are of a face that has rearranged, and may no longer end as it was cut.", "The cut breaks 22.9 Ca–O (2.67 Å) and 11.4 V–O (1.91 Å) bonds per nm², besides 2.9 Ca–O (2.98 Å) contacts, for the two new faces together.", "In r²SCAN+U (U = 1 eV on V) the crystal has a gap of 0.16 eV. Here it's relaxed and cut without the U, which our slabs keep only for closed shells, or for magnets with a clear gap. The slab's d or f electrons may still have settled in other orbitals than the crystal's, which isn't checked directly.", "The remaining notes are on the crystal's structure and ground state.", "The crystal lies 8 meV per atom above another structure of this formula, one from the Materials Project in space group Pnma.", "The magnetic order is undecided, since the lowest states are too close to rank with confidence.", "The V ions lie on a symmetry axis and, by a rough count from the net moment, may have their d level partly filled, and no run started from a Jahn–Teller distortion that alternates from ion to ion. So r²SCAN could have missed a gap that needs such a distortion, or an order of the orbitals or charges."]}, "run_times": {"this_property": ["The learned potential PET-OMat, first guess at the structure, which DFT may not use (10 atoms): 8 s on 4 vCPUs (Intel Xeon).", "The learned potential PET-OMat, screening and relaxations of candidate slabs, 3 runs (at most 96 atoms): from 85 s (1 face) to 4.4 min (13 faces) on 16 vCPUs (AMD EPYC), summing to 7.7 min.", "r²SCAN relaxation in a fixed cell, 4 runs (spin-polarised, cell with vacuum): from 87 s (30 atoms, 49 k-points, 7 steps) to 12 min (60 atoms, 28 k-points, 10 steps) on 16 vCPUs, summing to 19 min.", "r²SCAN single point, 8 runs (spin-polarised): from 21 s (10 atoms, 1,815 k-points) to 3.7 min (60 atoms, 66 k-points, cell with vacuum) on 16 vCPUs (AMD EPYC), summing to 15 min.", "Together these used 11 vCPU-hours.", "These runs were for 4 cuts of its faces together."]}}